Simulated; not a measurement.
{"formula": "Ba2AuP", "space_group": "Fm-3m", "property": "band gap", "method": {"name": "HSE06, without phonons or spin–orbit coupling, but for the values that name the coupling", "program": "dft", "known_error": "In our tests on 150 semiconductors to which it gave 1 to 4 eV, HSE06 missed the measured gap by 0.3 eV on average, and was up to about 1 eV too narrow in ionic ones."}, "notes": ["HSE06's band edges were sought on its k-mesh, at points where the ground state's bands lie at or near their edges, and where its own levels pointed to a narrower gap. So a place that symmetry doesn't fix is usually taken from those bands, and is only rough.", "The change that spin–orbit coupling makes to the gap is from HSE06 made self-consistent with it.", "In our tests on 16 gaps under 4 eV, HSE06 with the coupling was 0.2 eV narrower than measured on average, and it can be 1 eV narrower in an ionic crystal.", "Coordinates of k are in the reciprocal axes of the conventional cell."], "structure": {"cell": {"a": 7.822}, "sites": [["Ba", "8c", 0.25, 0.25, 0.25], ["Au", "4a", 0, 0, 0], ["P", "4b", 0.5, 0.5, 0.5]], "relaxed_in": "r²SCAN+rVV10", "starting_structure": "a calculated one from the Alexandria database"}, "values": {"band_gap_eV": 1.03, "gap_type": "indirect", "valence_top_at": "L", "conduction_bottom_at": "near k = (0.46, 0, 0)", "least_direct_gap_eV": 1.3, "least_direct_gap_at": "near k = (0.46, 0, 0)", "band_gap_with_spin_orbit_eV": 0.97, "least_direct_gap_with_spin_orbit_eV": 1.24}, "ground_state": {"method": "r²SCAN+rVV10", "program": "dft", "energy_above_hull_meV_per_atom": 33, "band_gap_eV": 0.87, "band_gap_with_spin_orbit_eV": 0.81, "magnetic_order": "none"}, "notes_on_the_results": {"notes": ["The remaining notes are on the crystal's structure and ground state.", "An estimate puts this formula's other structure higher. It rests on a stored DFT result in the DFT code's r²SCAN, shifted by a fit to the scale of the DFT code's r²SCAN+rVV10. Only the shift depends on a structure that a learned potential relaxed."]}, "run_times": {"this_property": ["HSE06 single point with band energies, 2 runs (4 atoms): 9 s (3×3×3 k-mesh, bands at 2 k-points) and 24 s (5×5×5 k-mesh, bands at 5 k-points) on 16 vCPUs (AMD EPYC).", "HSE06+SOC single point with band energies (4 atoms, 3×3×3 k-mesh, bands at 2 k-points): 26 s on 16 vCPUs (AMD EPYC).", "Together these used 16 vCPU-minutes."]}}